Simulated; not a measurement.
{"formula": "Sr4Al6O12Te", "space_group": "I-43m", "property": "quasiparticle band gap", "method": {"name": "G₀W₀ from r²SCAN, without phonons or spin–orbit coupling, but for the values that name the coupling", "program": "dft", "known_error": "In our tests on 25 oxides such as SnO₂, CaO and LaAlO₃, G₀W₀ from r²SCAN missed 12 measured band gaps by 0.4 eV on average, either way, and lay 0.3 above 13 edges of absorption."}, "notes": ["For the gap with spin–orbit coupling, each band edge is moved as the coupling moves it in r²SCAN.", "Excitons absorb light below this gap: by some tens of meV in a covalent semiconductor, by up to several tenths of an eV in an oxide, and by 1 to 4 eV where molecular ions or separate groups, such as NO₂⁻ or VO₄³⁻, hold them.", "The DFT code gives the quasiparticle levels, and our own scripts extrapolate them in plane waves and k-points and interpolate them onto a denser mesh of k-points."], "caution": "Some of these results are doubtful; see the notes after them.", "structure": {"cell": {"a": 9.393}, "sites": [["Sr", "8c", 0.2075, 0.2075, 0.2075], ["Al", "12d", 0.25, 0.5, 0], ["O", "24g", 0.1564, 0.1564, 0.4653], ["Te", "2a", 0, 0, 0]], "relaxed_in": "r²SCAN", "starting_structure": "a calculated one from the Materials Project"}, "values": {"band_gap_eV": 4.99, "gap_type": "direct, or nearly so", "valence_top_at": "Γ", "conduction_bottom_at": "Γ", "least_direct_gap_eV": 4.99, "numerical_error_eV": 0.06, "quasiparticle_weight_at_valence_top": 0.8, "quasiparticle_weight_at_conduction_bottom": 0.85, "gap_between_the_same_states_in_r²SCAN_eV": 3.28, "gap_between_the_same_states_with_bare_exchange_eV": 9.2, "band_gap_with_spin_orbit_eV": 4.81, "least_direct_gap_with_spin_orbit_eV": 4.81}, "ground_state": {"method": "r²SCAN", "program": "dft", "energy_above_hull_meV_per_atom": 0, "band_gap_eV": 3.28, "band_gap_with_spin_orbit_eV": 3.1, "magnetic_order": "none"}, "notes_on_the_results": {"notes": ["Other k-points, in another valley or along a flat band, lie so near an edge in energy that whether the gap is direct is too close to tell. Taken at face value, the valence band is about as high at N as at Γ.", "On 16 k-points, with the screening and the empty bands cut off at 100 eV, G₀W₀'s gap is an unconverged 4.91 eV. Extrapolating the mesh, from 8 and 16 points, changes that by −0.02 eV. Extrapolating the basis, by runs with harder PAW files and cutoffs of up to 260 eV on a coarser mesh, and by a remainder that is fitted to higher cutoffs in small cells, changes it by +0.10 eV. The numerical error is about ±0.06 eV, mostly from the basis."]}, "run_times": {"this_property": ["G₀W₀@r²SCAN quasiparticle energies with their ground state, 5 runs (23 atoms): from 13 s (1 k-point, 1,014 bands, 100 eV screening cutoff) to 99 s (16 k-points, 1,014 bands, 100 eV screening cutoff) on 4 vCPUs (AMD EPYC), summing to 3.9 min.", "G₀W₀@r²SCAN quasiparticle energies with their ground state (23 atoms, 1 k-point, 4,042 bands, 260 eV screening cutoff): 79 s on 16 vCPUs (AMD EPYC).", "r²SCAN single point with band energies (23 atoms, 3×3×3 k-mesh, bands at 1 k-point): 11 s on 4 vCPUs (AMD EPYC).", "r²SCAN+SOC single point with band energies (23 atoms, 3×3×3 k-mesh, with a search for the band edges over many further k-points): 21 s on 16 vCPUs (AMD EPYC).", "Together these used 43 vCPU-minutes."]}}